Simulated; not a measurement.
{"formula": "NdB4", "space_group": "P4/mbm", "property": "relaxed structure and ground state", "method": {"name": "vdW-DF3-opt2", "program": "VASP 6.6.1", "in_general": "The crystal is relaxed with density functional theory in VASP, a plane-wave PAW code, using vdW-DF3-opt2, a nonlocal van der Waals functional, with spin. DFT starts from a learned potential's guess (PET-MAD or PET-OMat) where that lies near the starting structure, and from the starting structure too where the guess goes far. A few collinear magnetic orders are tried wherever a moment survives, and the relaxation keeps the starting symmetry unless such an order lowers it. All this is at 0 K, for perfectly ordered crystals, without zero-point energy, spin–orbit coupling or a Hubbard U. VASP gives the energies, forces and stresses, and our own optimiser moves the atoms and the cell, with the stress corrected for the finite cutoff.", "caveats": ["Holding 4f in the core can leave false steps in formation energy against La and Lu, which keep it in the valence. We haven't measured them in vdW-DF3-opt2. A frozen 4f shell overstates the lanthanides' contraction. In our r²SCAN tests against measured cells, insulators' volumes were typically 2% too large with Pr or Nd and 1 to 2% too small with Dy to Tm, against 0.5% too large with Y, La or Lu.", "Our PAW files hold the 4f electrons of Nd in the core, as those of a trivalent ion, so its 4f moments and levels are left out unless a method treats that shell by name."]}, "notes": ["Nd is calculated as trivalent, with its 4f electrons held in the core, so their moment and levels are left out.", "Holding 4f in the core can leave false steps in formation energy against La and Lu, which keep it in the valence. We haven't measured them in vdW-DF3-opt2. A frozen 4f shell overstates the lanthanides' contraction. In our r²SCAN tests against measured cells, insulators' volumes were typically 2% too large with Pr or Nd and 1 to 2% too small with Dy to Tm, against 0.5% too large with Y, La or Lu."], "values": {"volume_Å3_per_atom": 10.66, "density_g_per_cm3": 5.84, "formation_energy_eV_per_atom": -0.595, "band_gap_eV": 0.0, "magnetic_order_without_4f_moments": "none"}, "structure": {"cell": {"a": 7.21, "c": 4.102}, "sites": [["Nd", "4g", 0.1831, 0.6831, 0], ["B", "4e", 0, 0, 0.2046], ["B", "4h", 0.412, 0.912, 0.5], ["B", "8j", 0.039, 0.1746, 0.5]], "relaxed_in": "vdW-DF3-opt2", "starting_structure": "a measured one from the Crystallography Open Database", "before_relaxation": {"space_group": "P4/mbm", "cell": {"a": 7.178, "c": 4.1}, "sites": [["Nd", "4g", 0.1831, 0.6831, 0], ["B", "4e", 0, 0, 0.2053], ["B", "4h", 0.4114, 0.9114, 0.5], ["B", "8j", 0.0392, 0.1749, 0.5]]}}, "measured": ["Measured at an unlisted temperature: a = 7.178 Å and c = 4.100 Å (Journal of Alloys and Compounds 316, 4, 2001; COD 1511491). The relaxed volume is 0.9% larger. In the measured cell, the relaxed fractional coordinates put every atom within 0.01 Å of its measured place."], "notes_on_the_results": {"notes": ["Relaxed NdB₄: space group P4/mbm, 20 atoms in the primitive cell, 10.66 Å³ per atom, 5.84 g/cm³", "Neighbours: Nd has 18 B at 2.77 to 3.11 Å and 5 Nd at 3.73 Å. B1 has 5 B (1 at 1.68 and 4 at 1.77 Å) and 4 Nd at 2.77 Å. B2 has 3 B (2 at 1.75 and 1 at 1.79 Å) and 6 Nd (4 at 2.91 and 2 at 3.11 Å). B3 has 5 B (1 at 1.75, 2 at 1.77 and 2 at 1.82 Å) and 4 Nd (2 at 2.80 and 2 at 2.87 Å).", "Formation energy: −0.595 eV per atom, from double hcp Nd (space group P6_3/mmc) and α-rhombohedral B (space group R-3m).", "Magnetism: no moments survive from a start with parallel spins. Nd's 4f moment is left out, since its 4f electrons are held in the core.", "Band gap (vdW-DF3-opt2): none, so it is a metal. Its electrons could fill whole bands, but these overlap the next by at least 0.85 eV. The density of states at the Fermi level, averaged over about 0.1 eV, is 0.09 per eV per atom."]}, "run_times": {"this_calculation": ["The learned potential PET-OMat, first guess at the structure, which DFT may not use (20 atoms): 8 s on 4 vCPUs (AMD EPYC).", "VASP, vdW-DF3-opt2 single point, 2 runs (20 atoms): 30 s (24 k-points, spin-polarised, light settings) and 73 s (216 k-points) on 32 vCPUs.", "The learned potential PET-OMat, finite-difference Hessian to precondition DFT's relaxation, 2 runs (20 atoms): 9 to 10 s each on 4 vCPUs (Intel Xeon).", "VASP, vdW-DF3-opt2 relaxation, 2 runs (20 atoms, 3 steps): 88 s (80 k-points) and 2.4 min (216 k-points) on 32 vCPUs.", "VASP, vdW-DF3-opt2 single point with band energies (20 atoms, 216 k-points, bands at 77 k-points): 91 s on 32 vCPUs (AMD EPYC).", "Together these used 3.8 vCPU-hours."]}}